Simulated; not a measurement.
{"formula": "TiCrSi", "space_group": "Pnma", "property": "magnetic ordering temperature, exchange couplings and magnons", "method": {"name": "r²SCAN linear response, with a classical Monte Carlo", "program": "The DFT code and UppASD 6.0.2"}, "notes": ["The spins are turned slightly, with all the electrons free to relax, and the energy is mapped on E = −Σ J e·e over pairs of unit vectors, so a positive J favours parallel spins.", "The Curie–Weiss temperature is much rougher than an ordering temperature, and can have the wrong sign where couplings compete.", "A coupling's neighbours are the number of such pairs that an atom of its first site has, on average.", "The remaining notes are on the crystal's structure and ground state.", "r²SCAN puts the magnetic metals Cr, Fe and Co too low in energy beside many of their compounds, so one that has been made can seem unstable, most of all where that element is among its competing phases.", "r²SCAN can give a metal moments that are too large, or that the real one lacks, and can choose the wrong order."], "caution": "Some of these results are doubtful; see the notes after them.", "values": {"neel_temperature_K": 1140, "mean_field_temperature_K": 1640, "curie_weiss_temperature_K": -1360, "model_keeps_the_order": true, "magnon_bandwidth_meV": 609, "fastest_magnon_speed_km_per_s": 190, "slowest_magnon_speed_km_per_s": 160, "mean_spins_with_what_they_induce_μB": {"Cr": 1.53}, "chief_couplings": [{"pair": "Cr–Cr", "distance_Å": 2.56, "neighbours": 2, "spins": "opposed", "J_meV": -140.5}, {"pair": "Cr–Cr", "distance_Å": 3.4, "neighbours": 2, "spins": "parallel", "J_meV": -23.3}, {"pair": "Cr–Cr", "distance_Å": 4.36, "neighbours": 2, "spins": "parallel", "J_meV": 14.4}, {"pair": "Cr–Cr", "distance_Å": 4.49, "neighbours": 4, "spins": "opposed", "J_meV": -18.0}, {"pair": "Cr–Cr", "distance_Å": 5.17, "neighbours": 2, "spins": "opposed", "J_meV": -11.8}, {"pair": "Cr–Cr", "distance_Å": 5.53, "neighbours": 4, "spins": "parallel", "J_meV": 9.2}]}, "structure": {"cell": {"a": 6.469, "b": 3.402, "c": 7.705}, "sites": [["Ti", "4c", 0.0397, 0.25, 0.1681], ["Cr", "4c", 0.1295, 0.25, 0.5604], ["Si", "4c", 0.2546, 0.25, 0.8609]], "relaxed_in": "r²SCAN", "starting_structure": "a calculated one from the Open Quantum Materials Database"}, "ground_state": {"method": "r²SCAN", "program": "dft", "energy_above_hull_meV_per_atom": 10, "magnetic_order": "antiferromagnetic"}, "notes_on_the_results": {"notes": ["The state that began with all its spins parallel has lost its moments, and lies 31 meV per spin above this order in r²SCAN, which is far less than parallel spins do in the model. So its spins don't follow the model, and none of these values can be relied on.", "In this calculation it is a metal. The moment on Ti (0.43 μB) counts as induced, and not as a spin. Induced moments are by Hirshfeld's partitioning.", "All of one atom's couplings add up to: Cr +425 meV. In such a sum each counts as positive where it favours this order. The model fades them out between 12 and 24 Å, and each sum is of the faded ones, though the chief couplings are given whole. In the model, parallel spins lie 388 meV per spin above this order, with the structure held.", "In the model this order is stable against every small turn, so no spiral, canting or other order lies lower.", "The magnons are from linear spin-wave theory without anisotropy. The higher magnons would be broadened by the electrons' spin flips.", "The response is on a k-mesh of 512 points, with a smearing of 0.1 eV.", "A metal's distant couplings converge slowly. In our test on 142 metals of up to 16 atoms, by the force theorem, a k-mesh 1.5 times as fine, with the couplings faded out by 36 Å, changed the mean-field temperature by a median 1%. It changed those stiffnesses and magnon speeds that we would give as values by a median 3%, and one in ten by over 14%, and it reversed the order's stability against small turns in 9 of the metals."]}, "run_times": {"this_property": ["r²SCAN single point (12 atoms, 96 k-points, spin-polarised, light settings): 17 s on 4 vCPUs (Intel Xeon).", "r²SCAN single point with exchange couplings (12 atoms, 512 k-points, spin-polarised): 13 min on 16 vCPUs (Intel Xeon).", "UppASD, classical Heisenberg Monte Carlo temperature scan with the model's ground state and spin waves (4 spins and 2,708 couplings per cell, supercells of some thousands of spins): 6.4 min on 4 vCPUs (AMD EPYC).", "Together these used 3.9 vCPU-hours."]}}